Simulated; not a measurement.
{"step": "CH2N* → HCN* + H*", "face": "RhAl(110)", "about": "Part of a network of reactions for the thermal atomic layer deposition of RhAl on itself. The slab was cut from the crystal at rev-vdW-DF2's lattice (a = 2.990 Å), and is 6.4 Å thick, with its lowest 50% of atoms held and Al and Rh outermost. In rev-vdW-DF2 it had the lowest surface energy of 8 endings of 5 low-index faces that aren't polar, each in its smallest cell, at chemical potentials midway between those of the film's equilibria with its two neighbouring solids. In rev-vdW-DF2's tests of this slab with Cl, CO and an adatom, a finer k-mesh than the energies' moved an energy of adsorption by up to 0.04 eV (2.3%), a wider cell (where the site was the same) by 0.009 eV (0.5%), and more held layers by 0.06 eV (3.7%), where the percentages are of those energies' mean size.", "method": "Plane-wave PAW DFT in our DFT code. rev-vdW-DF2 made the structures and vibrations, from starts that learned potentials proposed, and r²SCAN+rVV10, optB88-vdW and RPBE are single points on those structures. optB88-vdW is close kin to rev-vdW-DF2, so their agreement shows little, and RPBE has no dispersion, so it binds large fragments too weakly. A star marks what is adsorbed. Each fragment is alone in its cell on a clean face, where a film that grows is crowded and rough. Energies are electronic, with no zero-point energy unless they say so. The slab is Al32Rh32, with its lowest 32 atoms held, in a cell of 1.01 nm² by 22.5 Å, with a dipole correction. Its k-mesh is 2×2 shifted for structures and 3×3 for energies, which are extrapolated from a Gaussian smearing of 0.2 eV. Each energy had a search for lower electronic states. rev-vdW-DF2's also tested for a magnet, and the other methods have spin only where it found one. Wavenumbers are with the slab held still, so by the reduced mass the stretch of a bond to one of its atoms is too low, by up to about half where that atom is much the lighter. Reactants and products are each at their lowest found, and apart, from runs that aren't among those timed here. Atoms count as bonded within 1.22 times the sum of their covalent radii plus 0.1 Å, and hollows of different stacking aren't told apart.", "search": "The learned potential PET-MAD began 18 scans and 40 guesses with the bonds half made, and refined the lowest, which it also tried at 24 other places. Another learned potential climbed from 32 copies of the lowest tops. DFT tried 2 of the lowest paths, and a lower one may exist. Moves between sites and conformers are taken to be faster than the step. One calculator jumped between all these structures, which is the likely cause of any warning on its trajectory's energy.", "known_errors": ["Against 15 barriers of small molecules on Ru, Rh, Ir and NiAl, derived from measurements (three are those of functionals that match molecular beams, one of them RPBE), the mean absolute error was 0.41 eV (46% of the mean size) in rev-vdW-DF2, 0.50 (55%) in r²SCAN+rVV10, 0.35 (39%) in optB88-vdW and 0.16 (18%) in RPBE. On average rev-vdW-DF2 put the 7 from the gas 0.56 eV (77%) too low, the 5 splittings on the surface 0.29 eV (31%) too low and the 3 recombinations 0.28 eV (22%) too high. In rev-vdW-DF2, 29 differences between them of over 0.2 eV (0.87 on average) were 58% off, and 86% had the right sign. So rev-vdW-DF2 missed our pass mark (0.2 eV and 25%, with differences under 50% off and 85% right in sign). RPBE met it. Trends between faces are barely tested. No measured case had a halogen, a precursor or a large ligand, or was on Mo or a silicide.", "A random 162 steps were searched again on PET-MAD alone, about three times as hard and from another seed. In rev-vdW-DF2 its top was over 0.1 eV lower (about 14% of a typical barrier) in 24, and that much higher in 11. Only 10 of the lower ones were converged saddles that lead to the products, and those were at most 0.5 eV lower.", "As a test of the program alone, VASP made r²SCAN+rVV10 single points on the same structures for 1099 steps of smaller fragments without spin. Its barriers differed from our DFT code's by a mean 0.004 eV (0.6% of their mean size), and by at most 0.03."], "outcome": "The top is a saddle that was converged on DFT's forces, with a negative curvature along its mode. DFT relaxations from its two sides gave the structures before and after it. Those could stop at 0.05 eV/Å, so either may be a shelf and no true minimum.", "top_above_the_reactants_eV": {"rev-vdW-DF2": 1.1, "r²SCAN+rVV10": 1.11, "optB88-vdW": 1.16, "RPBE": 1.09, "range": "0.07 eV, 6% of their mean size (0.06 eV without RPBE)"}, "reaction_energy_eV": {"rev-vdW-DF2": 0.23, "r²SCAN+rVV10": 0.12, "optB88-vdW": 0.34, "RPBE": 0.28, "range": "0.22 eV, 91% of their mean size (0.22 eV without RPBE)", "signs": "agree"}, "rates": {"about": "By transition-state theory, at kT/h over the highest in free energy of the top and the two sides, with no tunnelling, diffusion or count of equivalent paths. Where two fragments meet, a constant is per site, and is to be multiplied by both coverages. The adsorbate's atoms vibrate harmonically on a rigid slab, with imaginary modes and those under 50 cm⁻¹ raised to that, which understates the entropy of what is loosely bound.", "°C": [200, 300, 400], "forward": {"rev-vdW-DF2_zero_point_change_to_the_top_eV": -0.17, "rev-vdW-DF2_prefactor_over_the_top_at_300_°C_per_s": "1.0e+13", "log10_rate_constant_per_s": {"rev-vdW-DF2": [3.0, 4.8, 6.1], "r²SCAN+rVV10": [2.9, 4.7, 6.0], "optB88-vdW": [2.3, 4.3, 5.6], "RPBE": [3.1, 4.9, 6.2], "range": [0.8, 0.6, 0.6], "range_without_RPBE": [0.7, 0.5, 0.5]}}, "backward": {"rev-vdW-DF2_zero_point_change_to_the_top_eV": 0.02, "rev-vdW-DF2_prefactor_over_the_top_at_300_°C_per_s": "7.0e+12", "log10_rate_constant_per_s": {"rev-vdW-DF2": [3.3, 5.0, 6.2], "r²SCAN+rVV10": [2.0, 3.9, 5.3], "optB88-vdW": [3.9, 5.4, 6.6], "RPBE": [4.0, 5.6, 6.7], "range": [2.0, 1.7, 1.4], "range_without_RPBE": [1.9, 1.5, 1.3]}}}, "in_rev-vdW-DF2": {"apart": {"CH2N*": "C to 1 Rh; N to 1 Al and 2 Rh", "HCN*": "C to 1 Al and 2 Rh; N to 1 Al and 2 Rh", "H*": "H to 1 Al and 2 Rh"}, "along_the_path": {"before": {"eV_against_the_top_on_the_structures_mesh": -1.16, "parting_C1–H3_Å": 1.09, "bonded": "C to 1 Rh; N to 2 Al and 1 Rh"}, "top": {"eV_against_the_top_on_the_structures_mesh": 0.0, "parting_C1–H3_Å": 1.55, "bonded": "C to 2 Rh; H to 1 Rh; N to 1 Al and 1 Rh"}, "after": {"eV_against_the_top_on_the_structures_mesh": -0.57, "parting_C1–H3_Å": 3.18, "bonded": "C to 1 Al and 2 Rh; H to 1 Al and 2 Rh; N to 1 Al and 2 Rh"}}, "at_the_top": {"bonds_to_the_slab_Å": {"C1–Rh(s)": [2.16, 2.28], "H3–Rh(s)": [1.66], "N4–Al(s)": [1.9], "N4–Rh(s)": [2.23]}, "own_bonds_Å": {"C1–H2": 1.1, "C1–N4": 1.31}, "bader_charge_e": -0.95, "bader_charges_e": {"C1": 0.38, "H2": 0.08, "H3": -0.05, "N4": -1.36}, "work_function_eV": {"clean": 5.05, "with_it": 4.88}, "d_band_centre_of_the_bonded_atoms_when_clean_eV": -1.61, "largest_move_of_a_slab_atom_Å": 0.25, "wavenumbers_cm-1": "730i 198 232 333 411 489 637 874 1161 1336 1754 2963", "structure_Å": "C1 0.00 0.00 1.61; H2 0.53 -0.46 2.46; H3 0.70 1.38 1.54; N4 -1.30 0.04 1.52; Rh(s) 0.99 0.98 -0.04; Rh(s) -0.67 -1.33 -0.11; Al(s) -1.92 1.15 0.11"}}, "run_times": ["a search for a fragment's poses with the learned potential PET-MAD (68 atoms): 100 s on 16 vCPUs (AMD EPYC).", "a search for a step's saddles with the learned potential PET-MAD (68 atoms): 274 s on 16 vCPUs (AMD EPYC).", "rev-vdW-DF2 search for a saddle and its ends in our DFT code, with the learned potential PET-MAD choosing the steps (68 atoms): 1,063 s on 16 vCPUs (Intel Xeon).", "rev-vdW-DF2 relaxation of a slab in our DFT code (64 atoms): 21 s on 16 vCPUs (AMD EPYC).", "rev-vdW-DF2 single point on a slab in our DFT code, with a search for lower electronic states, 3 runs (64 to 68 atoms): 12 to 224 s each on 16 vCPUs (AMD EPYC, Intel Xeon).", "r²SCAN+rVV10 single point on a slab in our DFT code, with a search for lower electronic states, 2 runs (64 to 68 atoms): 55 to 226 s each on 16 vCPUs (AMD EPYC, Intel Xeon).", "optB88-vdW single point on a slab in our DFT code, with a search for lower electronic states, 2 runs (64 to 68 atoms): 19 to 33 s each on 16 vCPUs (AMD EPYC).", "RPBE single point on a slab in our DFT code, with a search for lower electronic states, 2 runs (64 to 68 atoms): 16 to 19 s each on 16 vCPUs (AMD EPYC).", "searches for saddles and their ends with a learned potential, and not DFT (68 atoms): 21 s on one shared H100.", "rev-vdW-DF2 force constants of an adsorbate by finite differences in our DFT code (68 atoms): 195 s on 16 vCPUs (AMD EPYC)."]}